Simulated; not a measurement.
{"formula": "Rb2CaCl3F", "space_group": "Immm", "property": "Bader charges", "method": {"name": "r²SCAN+rVV10, with Bader's analysis of the density", "program": "our DFT code", "known_error": "In our tests on over 100 crystals, our DFT code's and VASP's mean charges of an element differed by 0.01 e in the median, and by about 0.3 e at most, in perchlorates, where our DFT code's match a calculation with all the electrons."}, "notes": ["A Bader charge is not an oxidation state: in a salt it's usually smaller, and in an alloy it also counts how the atoms share the space.", "Our own script averages the atoms' charges, and gives any maximum of the density on a bond between two like atoms of a non-metal or metalloid to those atoms.", "The remaining notes are on the crystal's structure and ground state.", "The gap of a halide in r²SCAN+rVV10 is typically 25 to 35% too narrow, by our tests."], "structure": {"cell": {"a": 4.363, "b": 5.334, "c": 16.964}, "sites": [["Rb", "4i", 0, 0, 0.3529], ["Ca", "2a", 0, 0, 0], ["Cl", "2d", 0.5, 0, 0.5], ["Cl", "4i", 0, 0, 0.1627], ["F", "2b", 0, 0.5, 0.5]], "relaxed_in": "r²SCAN+rVV10", "starting_structure": "a calculated one from the Alexandria database"}, "values": {"mean_charges_e": {"Rb": 0.87, "Ca": 1.61, "Cl": -0.83, "F": -0.85}, "mean_basin_volumes_Å3": {"Rb": 28.5, "Ca": 12.2, "Cl": 35.9, "F": 18.6}}, "ground_state": {"method": "r²SCAN+rVV10", "program": "our DFT code", "energy_above_hull_meV_per_atom": 41, "magnetic_order": "none"}, "run_times": {"this_property": ["Our DFT code, r²SCAN+rVV10 single point with Bader charges (7 atoms, 240 k-points): 22 s on 4 vCPUs (Intel Xeon)."]}}